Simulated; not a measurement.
{"formula": "SnNb2O6", "space_group": "C2/c", "property": "point defect", "of": {"defect": "Tb on Sn's site"}, "method": {"name": "r²SCAN supercell at one k-point, searched from several starting structures in PBEsol, corrected for its size, and set against HSE06's band edges, with the 4f electrons of Tb held in the core, as many as Tb³⁺ has", "program": "VASP 6.6.1, with our DFT code for the band edges and the permittivity, and pydefect 0.10.1 for the correction", "known_error": "This sort of defect wasn't checked systematically, but donors' levels deeper than 0.1 eV were 0.4 eV from measured ones on average, and anion vacancies' 0.6 eV; any level at which the 4f shell of Tb gains or loses an electron is missing, and so is any charge that needs one; formation energies were 0.5 eV off for Schottky and Frenkel pairs, nearly all in halides, and a like calculation of neutral oxygen vacancies was 0.8 eV off."}, "notes": ["Charges from +1 to −1 were calculated, in a supercell of 72 atoms whose images lie 10.4 Å apart. There, at one mean-value k-point, away from Γ, VASP relaxed seven defect structures with PBEsol, and then, with r²SCAN, the best at each charge that the defect held. A relaxation stops, often at its first step in the second functional, once it is predicted to gain under 4 meV more in the first or 8 meV in the second, and that gain is counted. One that runs out of steps may have up to 50 meV left. The size correction (after Kumagai and Oba) uses a static permittivity of 20 to over 200 by axis.", "The 4f electrons of Tb are held in the core, so any band edge, level or trapping that they would bring is left out.", "Only the nearest neighbours are listed, so longer bonds may be left out. In such a compound of Nb, HSE06's gap may be too wide as well as too narrow, and the levels' depths err with it. The edges' error also passes into the formation energies of charged states, and of those with a shallow or localised carrier.", "The remaining notes are on the crystal's structure and ground state.", "The gap in r²SCAN is typically 20 to 30% too narrow, by our tests."], "caution": "Some of these results are doubtful; see the notes after them.", "structure": {"cell": {"a": 17.168, "b": 4.892, "c": 5.586, "beta": 91.4}, "sites": [["Sn", "4e", 0, 0.2273, 0.25], ["Nb", "8f", 0.1699, 0.2407, 0.6749], ["O", "8f", 0.0729, 0.0804, 0.5931], ["O", "8f", 0.1435, 0.4605, 0.9267], ["O", "8f", 0.2192, 0.0607, 0.3508]], "relaxed_in": "r²SCAN", "starting_structure": "a measured one from the Crystallography Open Database"}, "values": {"host_band_gap_eV": 2.5, "stable_charges": [1], "further_charges_may_be_stable": true, "transition_levels": [], "formation_energy_with_fermi_level_at_valence_band_top_eV": {"+1": -0.65}, "formation_energy_with_fermi_level_in_mid_gap_eV": 0.6, "growth_for_these_energies": {"favours_the_defect": "most", "chemical_potentials_from_elements_at_0_K_eV": {"Tb": -6.16, "Sn": 0.0}, "in_equilibrium_with": ["elemental Sn", "solid Nb₂O₅ from the Materials Project", "solid TbNbO₄ from the Materials Project"]}}, "ground_state": {"method": "r²SCAN", "program": "our DFT code", "energy_above_hull_meV_per_atom": 0, "magnetic_order": "none"}, "notes_on_the_results": {"notes": ["Aligned by the mean electrostatic potential, HSE06's valence-band top lies 0.28 eV below r²SCAN's, and its conduction-band bottom 0.34 eV above r²SCAN's, whose gap is 1.89 eV with the supercell's settings. These values leave out spin–orbit coupling, which hardly changes the ground state's gap. Unless it is said below, a deep level stays put while those edges move, so its depth changes by that edge's shift.", "It isn't known whether the defect can turn negative.", "At a charge of +1, it has 4 O at 2.17 to 2.34 Å, where Sn had 4 O at 2.16 to 2.37 Å. At a charge of 0 the defect has the localised electron. 65% of its orbital is on one Nb, with 6% on another Nb nearby. The first Nb's 6 bonds to O, of 1.86 to 2.18 Å, lengthen by between 0.01 and 0.13 Å.", "The following capture's numbers are only for information, and aren't settled, since the energy of one of its two charges isn't. At a charge of 0 the defect can capture a hole from the valence-band top, which frees 2.26 eV. The atoms then move, by 1.6 amu^½ Å in mass-weighted distance, and give 0.61 eV to phonons, so the emission peaks at 1.65 eV. Of that relaxation, 0.25 eV is the correction for the cell's size, mostly for the ions' polarisation beyond it. The motion and its forces are only those within the cell. By the forces that set off that motion, the phonons' mean energy is 80 meV, and so the Huang–Rhys factor is 7.6. That makes the band 0.52 eV wide at half its height in the cold, and 0.54 eV at 300 K. The two states' parabolas cross 1.1 eV up, which is the classical barrier to capture without light. Any error in HSE06's gap passes into these energies.", "An electron traps itself beside it by 0.24 eV, and in the perfect crystal by perhaps 0.18 eV, so the defect hardly binds it, and the energy and levels at a charge of 0 aren't counted.", "These numbers aren't settled, and are only for information. With the Fermi level at the valence-band top, the formation energy came out at 1.61 eV at a charge of 0. A localised carrier's energy is from an orbital of the distorted cell without it, and moves with its band edge from r²SCAN to HSE06. Counted from the valence-band top, the runs put the level (+1/0) at 2.26 eV.", "O₂ is taken as no richer than at 1000 K and 1 bar, and all else is at 0 K. With the Fermi level less than 0.65 eV above the valence-band top its energy is below zero, so it would form until it had pushed the Fermi level back."]}, "run_times": {"this_property": ["Our DFT code, r²SCAN single point (18 atoms, 36 k-points): 10 s on 4 vCPUs (Intel Xeon Platinum 8488C).", "Our DFT code, HSE06 single point with band energies (18 atoms, 36 k-points, bands at 3 k-points): 58 s on 16 vCPUs (AMD EPYC).", "Our DFT code, r²SCAN single point with band energies (18 atoms, 100 k-points, bands at 4 k-points): 18 s on 4 vCPUs (AMD EPYC 9R45).", "Our DFT code, r²SCAN DFPT Γ-point phonons, permittivity and Born charges with their ground state (18 atoms, 72 k-points, 72-point k-mesh for the density and further k-points of its own for the field's response): 53 s on 16 vCPUs (Intel Xeon).", "Our DFT code, r²SCAN DFPT Γ-point phonons with their ground state (18 atoms, 270 k-points): 3.0 min on 16 vCPUs (Intel Xeon).", "pydefect, finite-size charge corrections, 13 runs: 2 to 3 s each on 4 vCPUs (Intel Xeon), summing to 27 s.", "Its runs, timed or not, include those on the perfect crystal, and any on an element, but not those behind its hull of competing phases."]}}